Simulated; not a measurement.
{"formula": "ScZrN2", "space_group": "P4/mmm", "property": "dilute substitutional solute", "of": {"solute": "Si"}, "method": {"name": "r²SCAN supercell, relaxed in a fixed cell and corrected for its strain", "program": "dft", "known_error": "In pure non-magnetic metals, plain r²SCAN missed 22 measured heats of solution by 0.13 eV on average and up to 0.5, 32 changes of volume by 0.6 Å³ and up to 3.8, with transition metals' the worst, and 18 bindings with a vacancy by 0.07 eV and up to 0.2, and all three heats at saturation were 0.3 to 0.7 eV too high; no compound was checked."}, "notes": ["One atom of Si took the place of one of Zr or Sc or N in a supercell of 68 atoms that repeats every 9.6 Å, and the atoms were relaxed in the fixed cell. Each of four unlike sites was calculated.", "An element's sites are numbered in the order in which the structure lists them."], "structure": {"cell": {"a": 3.213, "c": 4.532}, "sites": [["Sc", "1a", 0, 0, 0], ["Zr", "1d", 0.5, 0.5, 0.5], ["N", "1b", 0, 0, 0.5], ["N", "1c", 0.5, 0.5, 0]], "relaxed_in": "r²SCAN", "starting_structure": "a calculated one, made by putting other elements into a structure from the Materials Project or the Crystallography Open Database and relaxing it with the learned potential PET-OMat"}, "values": {"replaces": "Zr", "heat_of_solution_from_its_element_eV": 2.32, "chemical_potential_of_the_replaced_atom_for_that_heat_from_its_element_eV": -2.95, "heat_of_solution_at_saturation_eV": 3.56, "change_of_volume_Å3_per_solute_atom": -5.0}, "ground_state": {"method": "r²SCAN", "program": "dft", "energy_above_hull_meV_per_atom": 0, "magnetic_order": "none"}, "notes_on_the_results": {"notes": ["Its heat of solution on Zr is 2.32 eV, counted from Si (space group Fd-3m). That is for the growth of the host that favours the solute most, with a chemical potential, counted from the element at 0 K, of −2.95 eV for Zr, in equilibrium with N₂ gas at 1000 K and 1 bar and solid Sc₂ZrN₃ from Alexandria. The heat would be 2.33 eV on Sc, 2.48 eV on N2 and 2.62 eV on N1, in the growth that favours each. So those differences needn't be site preferences. The Si prefers the site of Zr to that of Sc by 0.09 eV where the host is grown poorest in Zr, the site of Sc to that of Zr by 0.06 eV where it is poorest in Sc, and the site of N2 to that of Zr by 2.62 eV where it is poorest in N. At saturation the heat on Zr is 3.56 eV, with chemical potentials, counted from the elements at 0 K, of −0.13 eV for Si and −1.83 eV for Zr, in equilibrium with solid Sc₂ZrN₃ from Alexandria, solid Si₃N₄ from the Materials Project and solid ZrSi from the Materials Project. That heat depends on how stable solid Sc₂ZrN₃ really is, for which only a predicted structure was used. The higher the heat at saturation, the less dissolves.", "With the Si on Zr, relaxing moves the nearest atoms: 6 N by between 0.36 Å inwards and 0.08 Å outwards. The Si ends 0.36 Å off the site, and as nearest neighbours has 6 N at 1.84 to 2.64 Å. By the cell's stress and the host's bulk modulus, each atom of Si would shrink the crystal by 5.0 Å³, or 42% of a mean atom's volume. For the fixed cell's strain, 0.02 eV has been taken off its energy there. This state has no moments, and no run started with one on the solute.", "On Sc the Si would change the volume by −2.6 Å³, and has 6 N at 1.85 to 2.62 Å. On N2 it would change the volume by +14.3 Å³, and has 2 Zr at 2.41 Å and 4 Sc at 2.42 Å. On N1 it would change the volume by +15.4 Å³, and has 2 Sc at 2.40 Å and 4 Zr at 2.41 Å.", "No site between the atoms was calculated. Each cell was relaxed again after the Si had been pushed 0.3 Å off its place, so that no symmetry could hold it. That lowered the cell's energy by 0.07 eV for the lone Si on Zr and 0.07 eV for the lone Si on Sc, and the results above are for those forms. A lower form may still have been missed. Zero-point motion and the entropy of vibrations are left out."]}, "run_times": {"this_property": ["Choice of a supercell: 4 s on 16 vCPUs (AMD EPYC).", "r²SCAN single point, 3 runs (4 atoms, 3,570 k-points): 61 s to 1.8 min each on 4 vCPUs (Intel Xeon), summing to 4.2 min.", "r²SCAN single point, 12 runs (68 atoms): from 68 s (3×3×3 k-mesh, spin-polarised) to 9.5 min (210 k-points) on 16 vCPUs, summing to 45 min.", "r²SCAN relaxation in a fixed cell, 14 runs (68 atoms, 3×3×3 k-mesh): from 37 s (4 steps) to 2.4 min (6 steps) on 16 vCPUs (Intel Xeon), summing to 20 min.", "Together these used 18 vCPU-hours.", "Its runs, timed or not, include those on the perfect crystal, but not any shared ones behind its elements' energies and its competing phases."]}}